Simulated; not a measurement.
{"formula": "CuFeO2", "space_group": "R-3m", "property": "the optical frequencies, with the atoms that move in each", "method": {"name": "lattice dynamics at Γ, starting from the crystal as relaxed in r²SCANh", "program": "our DFT code", "run_in": "r²SCANh", "as_run": ["Our DFT code calculated the vibrations at Γ from displacements in r²SCANh, for the relaxed crystal, in its magnetic order and averaged over that order's domains. The force constants come from a coarser k-mesh than usual, on which soft polar vibrations come out too soft."], "in_general": "The harmonic frequencies at the zone centre of the primitive cell are calculated in the ground state's own method and magnetic order, for a metal or an insulator. They leave out the longitudinal shift, anharmonicity and the rest of the zone, so they can't show that a crystal is stable. Against 15 or more crystals' measurements, r²SCAN's and HSE06's highest frequency was typically 2 or 3% off, more if soft. Our DFT code gives the force constants, or VASP the forces on displaced atoms, from which our own scripts take them. The scripts impose the crystal's symmetry and the acoustic sum rule, and find the modes."}, "notes": ["Our DFT code calculated the vibrations at Γ from displacements in r²SCANh, for the relaxed crystal, in its magnetic order and averaged over that order's domains. The force constants come from a coarser k-mesh than usual, on which soft polar vibrations come out too soft."], "structure": {"cell": {"a": 3.029, "c": 17.066}, "sites": [["Cu", "3a", 0, 0, 0], ["Fe", "3b", 0, 0, 0.5], ["O", "6c", 0, 0, 0.1071]], "relaxed_in": "r²SCANh", "starting_structure": "a measured one from the Crystallography Open Database"}, "values": {"lowest_optical_vibration_at_Γ_in_cm⁻¹": 127, "highest_vibration_at_Γ_without_the_longitudinal_shift_in_cm⁻¹": 698}, "notes_on_the_results": {"notes": ["Optical vibrations at Γ in cm⁻¹, each with the element that has the largest share of its kinetic energy: 127 (×2, 55% Cu), 326 (×2, 74% O), 334 (59% Fe), 351 (×2, 100% O), 624 (77% O), 698 (100% O). In a polar crystal these are the transverse frequencies.", "Each element's frequency in cm⁻¹, if one of its atoms moved in every primitive cell, all in step, with the other atoms held, as a root mean square over sites and directions: Cu 218, Fe 218 and O 446. That leaves out the forces between an atom and its own copies, the nearest 3.0 Å away, so an atom that moved alone could be far faster. The root mean square of all the frequencies at Γ, with the three acoustic ones as zero, is 351 cm⁻¹."]}, "run_times": {"this_calculation": ["Our DFT code, r²SCANh finite-difference Γ-point phonons with their ground state (16 atoms, 30 k-points, spin-polarised): 59 min on 16 vCPUs (AMD EPYC)."]}}